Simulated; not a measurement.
{"formula": "Ca2AuAl7", "space_group": "P-4m2", "property": "Mössbauer parameters", "of": {"nucleus": "197Au"}, "method": {"name": "r²SCAN", "program": "dft", "known_error": "Those of linear gold(I) were 11 to 38% too small, and those of square-planar gold(III) up to 1.9 mm/s off, most of all where the measured one is near zero."}, "notes": ["Spin–orbit coupling is left out, which can move the gradients at and beside Au. In our tests it moved some heavy elements' by next to nothing, and Bi's in Bi₂Se₃ by over half.", "The line was fitted to shifts from −1.47 to +2.45 mm/s, so one outside that range may be further off."], "caution": "The crystal's structure or ground state is in some doubt; see the notes after the results.", "structure": {"cell": {"a": 4.248, "c": 11.363}, "sites": [["Ca", "2g", 0, 0.5, 0.2423], ["Au", "1a", 0, 0, 0], ["Al", "1b", 0.5, 0.5, 0], ["Al", "1c", 0.5, 0.5, 0.5], ["Al", "1d", 0, 0, 0.5], ["Al", "2g", 0, 0.5, 0.6411], ["Al", "2g", 0, 0.5, 0.8667]], "relaxed_in": "r²SCAN", "starting_structure": "a calculated one from the Alexandria database"}, "values": {"sites": {"Au": {"isomer_shift_mm_per_s": null, "quadrupole_splitting_mm_per_s": -1.13, "Vzz_1e21_V_per_m2": -10.7, "asymmetry": 0, "Vzz_axis": "along c"}}}, "ground_state": {"method": "r²SCAN", "program": "dft", "energy_above_hull_meV_per_atom": 54, "magnetic_order": "none"}, "notes_on_the_results": {"notes": ["The parameters are for atoms at rest. Velocities are for the γ ray of 77.3 keV. The splitting has the sign of eQVzz, for the ground level's tabulated quadrupole moment Q of +547 mb (Stone, IAEA, INDC(NDS)-0833, 2021).", "At Au the isomer shift comes out as +3.66 mm/s.", "By Löwdin's projections in the DFT code, Au's d orbitals hold 9.57 electrons, and dxy + dx²−y² − (dxz + dyz)/2 − dz² is +0.01, with z along the axis of Vzz. These counts move charge from anions to cations, so they compare only between sites with like neighbours, and to about 0.03 electron. A positive imbalance makes Vzz more positive, but uneven p orbitals, which aren't counted, often outweigh it.", "The isomer shift is against a source in Pt, from the density at the nucleus by a straight line that is fitted to the measured shifts of 12 sites. It misses those by nearly a fifth of their range, so the shift isn't given as a value.", "The remaining notes are on the crystal's structure and ground state.", "The crystal lies 54 meV per atom above another structure of this formula, one built by analogy with a form of Ca₂AuGa₇, in space group P4mm."]}, "run_times": {"this_property": ["r²SCAN single point with electric field gradients (10 atoms, 1,960 k-points): 38 s on 4 vCPUs (Intel Xeon).", "r²SCAN single point with electric field gradients on a coarser k-mesh as a check (10 atoms, 968 k-points): 55 s on 4 vCPUs (Intel Xeon).", "r²SCAN single point (10 atoms, 384 k-points): 45 s on 4 vCPUs (Intel Xeon).", "Together these used 9.2 vCPU-minutes."]}}